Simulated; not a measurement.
{"formula": "MgIrPdSn", "space_group": "F-43m", "property": "Mössbauer parameters", "of": {"nucleus": "119Sn"}, "method": {"name": "r²SCAN", "program": "dft", "known_error": "In our tests its isomer shifts missed 27 measured ones by 0.12 mm/s on average, and its splittings were typically a quarter off, and too large for tin(II)."}, "notes": ["The parameters are for atoms at rest. Velocities are for the γ ray of 23.87 keV.", "The isomer shift is against CaSnO₃ or SnO₂, from the density at the nucleus by a straight line that is fitted to the measured shifts of 27 sites. How well it ranks similar crystals hasn't been tested.", "The values leave out spin–orbit coupling."], "structure": {"cell": {"a": 6.378}, "sites": [["Mg", "4a", 0, 0, 0], ["Ir", "4c", 0.25, 0.25, 0.25], ["Pd", "4d", 0.75, 0.75, 0.75], ["Sn", "4b", 0.5, 0.5, 0.5]], "relaxed_in": "r²SCAN", "starting_structure": "a calculated one from the Alexandria database"}, "values": {"sites": {"Sn": {"isomer_shift_mm_per_s": 1.2, "quadrupole_splitting_mm_per_s": 0}}}, "ground_state": {"method": "r²SCAN", "program": "dft", "energy_above_hull_meV_per_atom": 41, "magnetic_order": "none"}, "notes_on_the_results": {"notes": ["By Löwdin's projections, Sn's valence shell holds 1.38 s and 3.09 p electrons. These counts move charge from anions to cations, so they compare only between sites with like neighbours, and to about 0.03 electron. In a few test crystals an s electron was worth about +3.6 mm/s of shift, and a p electron −0.4."]}, "run_times": {"this_property": ["r²SCAN single point with electric field gradients, 2 runs (4 atoms): 16 s (18×18×18 k-mesh) and 30 s (25×25×25 k-mesh) on 4 vCPUs (AMD EPYC).", "r²SCAN single point (4 atoms, 15×15×15 k-mesh): 14 s on 4 vCPUs (AMD EPYC).", "Together these used 4.0 vCPU-minutes."]}}